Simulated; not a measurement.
{"formula": "BaBiAlO4", "space_group": "P2_1/m", "property": "spin–orbit splittings at the band edges", "method": {"name": "r²SCAN with spin–orbit coupling", "program": "dft", "known_error": "In our tests on 11 semiconductors with no atom heavier than tellurium, r²SCAN's split-off energies were typically 5% under the measured ones (in Carrier and Wei, arXiv:cond-mat/0403409), while its gaps are usually too narrow, and its spin splittings have had only one test against measurement (Sakano et al., arXiv:1205.3005)."}, "notes": ["The bands, and so the gap, were made self-consistent with spin–orbit coupling, with no atom moved.", "The crystal has an inversion, which with time reversal keeps every level twofold, so no band's spins are split.", "Coordinates of k are in the reciprocal axes of the conventional cell.", "The remaining notes are on the crystal's structure and ground state.", "With spin–orbit coupling a gap in r²SCAN is usually too narrow, so it needn't be nearer the real one than the gap without."], "structure": {"cell": {"a": 6.284, "b": 5.793, "c": 7.434, "beta": 114.85}, "sites": [["Ba", "2e", 0.2033, 0.25, 0.4664], ["Bi", "2e", 0.3012, 0.25, 0.0318], ["Al", "2e", 0.7785, 0.25, 0.799], ["O", "2e", 0.952, 0.25, 0.6673], ["O", "2e", 0.9771, 0.25, 0.0538], ["O", "4f", 0.4129, 0.5097, 0.2548]], "relaxed_in": "r²SCAN", "starting_structure": "a calculated one from the Alexandria database"}, "values": {"r²SCAN_gap_without_the_coupling_eV": 3.37, "r²SCAN_gap_with_the_coupling_eV": 3.22, "valence_top_at": "near k = (0.5, 0.29, 0)", "conduction_bottom_at": "near k = (0.5, 0.33, −0.5)", "valence_spin_splitting_meV": 0, "valence_spin_splitting_coefficient_α_eV_Å": 0, "conduction_spin_splitting_meV": 0, "conduction_spin_splitting_coefficient_α_eV_Å": 0}, "ground_state": {"method": "r²SCAN", "program": "dft", "energy_above_hull_meV_per_atom": 86, "magnetic_order": "none"}, "notes_on_the_results": {"notes": ["Without the coupling, neither edge is a threefold level that lies clear of the other bands, so no split-off energy is given.", "The remaining notes are on the crystal's structure and ground state.", "Without spin–orbit coupling, a wide gap in r²SCAN of an oxide of Bi is typically within about 10% of the measured edge of absorption."]}, "run_times": {"this_property": ["r²SCAN+SOC single point with band energies (14 atoms, 36 k-points, with a search for the band edges over many further k-points): 13 s on 16 vCPUs (AMD EPYC)."]}}